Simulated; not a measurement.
{"formula": "BaLaAgO3", "space_group": "P2_1/m", "property": "Bader charges", "method": {"name": "r²SCAN, with Bader's analysis of the density", "program": "our DFT code", "known_error": "In our tests on over 100 crystals, our DFT code's and VASP's mean charges of an element differed by 0.01 e in the median, and by about 0.3 e at most, in perchlorates, where our DFT code's match a calculation with all the electrons."}, "notes": ["Sites are numbered by element in the order of the structure's list, and are given only where an element's atoms differ by 0.05 e or more.", "A Bader charge is not an oxidation state: in a salt it's usually smaller, and in an alloy it also counts how the atoms share the space.", "Our own script averages the atoms' charges, and gives any maximum of the density on a bond between two like atoms of a non-metal or metalloid to those atoms.", "The remaining notes are on the crystal's structure and ground state.", "r²SCAN puts Cu's and Ag's filled d levels too high, so such a compound's gap is typically 0.8 to 1.5 eV too narrow, and can close."], "values": {"mean_charges_e": {"Ag": 0.42, "Ba": 1.52, "La": 2.09, "O": -1.34}, "charges_of_unlike_sites_e": {"O1": -1.29, "O2": -1.3, "O3": -1.44}, "mean_basin_volumes_Å3": {"Ag": 28.6, "Ba": 26.2, "La": 19.4, "O": 16.1}}, "structure": {"cell": {"a": 7, "b": 3.85, "c": 9.408, "beta": 104.71}, "sites": [["Ag", "2e", 0.2066, 0.25, 0.0036], ["Ba", "2e", 0.4658, 0.25, 0.6853], ["La", "2e", 0.0314, 0.25, 0.3339], ["O", "2e", 0.151, 0.25, 0.7802], ["O", "2e", 0.299, 0.25, 0.2274], ["O", "2e", 0.799, 0.25, 0.5005]], "relaxed_in": "r²SCAN", "starting_structure": "a calculated one from the Alexandria database"}, "ground_state": {"method": "r²SCAN", "program": "our DFT code", "energy_above_hull_meV_per_atom": 47, "magnetic_order": "none"}, "run_times": {"this_property": ["Our DFT code, r²SCAN single point with Bader charges (12 atoms, 150 k-points): 25 s on 4 vCPUs (AMD EPYC)."]}}